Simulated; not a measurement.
{"formula": "Gd3Ru4Si12", "space_group": "Cmce", "property": "electric field gradients and quadrupole couplings", "method": {"name": "r²SCAN", "program": "dft", "known_error": "In our tests on 74 crystals, none a known magnet or with a U, 83 quadrupole couplings lay typically 10% from the measured ones, but small ones can be far off, and in four salts with nearly degenerate d orbitals Fe's Mössbauer splittings were mostly 1.6 to 3 times too large."}, "notes": ["The gradients are for atoms at rest. Vzz is the tensor's principal value of largest size. A coupling is the size of eQVzz/h, for the isotope's tabulated quadrupole moment Q (Stone, IAEA, INDC(NDS)-0833, 2021). A site's number counts its element's sites in the structure's order.", "Spin–orbit coupling is left out, which can move the gradients at and beside Gd. In our tests it moved some heavy elements' by next to nothing, and Bi's in Bi₂Se₃ by over half.", "The gradient at Gd1 and Gd2 is less sure than the known error says: in our tests on three metals, Gd's was 0.4 to 1.6 times the measured one.", "The gradients are those of the magnetic state, whose order, uneven filling of the orbitals or slight distortion can give a site a gradient or an asymmetry that the structure's symmetry forbids. Where it makes a site's atoms differ, the largest is given. An NQR line leaves out the hyperfine field of that order, which would split it.", "The remaining notes are on the crystal's structure and ground state.", "r²SCAN can choose the wrong magnetic order in a metal."], "caution": "The crystal's structure or ground state is in some doubt; see the notes after the results.", "structure": {"cell": {"a": 18.483, "b": 8.14, "c": 8.142}, "sites": [["Gd", "4a", 0, 0, 0], ["Gd", "8e", 0.25, 0.2467, 0.25], ["Ru", "8d", 0.1685, 0, 0], ["Ru", "8f", 0, 0.1266, 0.6267], ["Si", "8d", 0.2944, 0, 0], ["Si", "8f", 0, 0.1658, 0.3343], ["Si", "16g", 0.1171, 0.0044, 0.7268], ["Si", "16g", 0.1171, 0.2269, 0.5052]], "relaxed_in": "r²SCAN", "starting_structure": "a calculated one from the Open Quantum Materials Database"}, "values": {"sites": {"Gd1": {"Vzz_1e21_V_per_m2": -6.5, "asymmetry": 0.02, "Vzz_axis": "along a (towards a neighbouring Ru)", "isotope": "155Gd", "quadrupole_coupling_size_MHz": 200, "highest_NQR_line_MHz": 99.9}, "Gd2": {"Vzz_1e21_V_per_m2": 8.42, "asymmetry": 0.09, "Vzz_axis": "at 65° to its shortest bond (to Si)", "isotope": "155Gd", "quadrupole_coupling_size_MHz": 259, "highest_NQR_line_MHz": 129}, "Ru1": {"Vzz_1e21_V_per_m2": -4.37, "asymmetry": 0.24, "isotope": "101Ru", "quadrupole_coupling_size_MHz": 48.6, "highest_NQR_line_MHz": 14.4}, "Ru2": {"Vzz_1e21_V_per_m2": 4.27, "asymmetry": 0.75, "isotope": "101Ru", "quadrupole_coupling_size_MHz": 47.5, "highest_NQR_line_MHz": 13.1}, "Si1": {"Vzz_1e21_V_per_m2": -2.51, "asymmetry": 0.74}, "Si2": {"Vzz_1e21_V_per_m2": -6.6, "asymmetry": 0.72}, "Si3": {"Vzz_1e21_V_per_m2": -4.03, "asymmetry": 0.57}, "Si4": {"Vzz_1e21_V_per_m2": -4.07, "asymmetry": 0.58}}}, "ground_state": {"method": "r²SCAN", "program": "dft", "energy_above_hull_meV_per_atom": 10, "magnetic_order": "antiferromagnetic", "kind_of_order_is_decided_in_this_method": false}, "notes_on_the_results": {"notes": ["At Ru1, Ru2, Si1, Si2, Si3 and Si4, a coarser mesh of k-points may change the gradient by up to a quarter, or by 0.04 × 10²¹ V/m² where it is small.", "The remaining notes are on the crystal's structure and ground state.", "The magnetic order is undecided, since the lowest states are too close to rank with confidence."]}, "run_times": {"this_property": ["r²SCAN single point with electric field gradients, 2 runs (76 atoms, spin-polarised): 11 min (48 k-points) and 23 min (100 k-points) on 16 vCPUs (AMD EPYC)."]}}